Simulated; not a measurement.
{"material": "amorphous Si₀.₈In₀.₂O₁.₉ on In₂AsP", "family": "amorphous insulators on silicon, germanium and other cubic channels", "design": {"channel": "In2AsP", "host": "Si", "guest": "In", "share": 0.2, "nitrogen": 0}, "what": "one cell of amorphous Si₀.₈In₀.₂O₁.₉", "formula": "In8O76Si32", "method": "Quenched from the melt with the learned potential PET-MAD, which also gave the vibrations, and relaxed with its cell in r²SCAN (our DFT code). The gap with vibrations is from one snapshot, so its difference from the gap at rest is noisy. A gap is at Γ. It passes over one filled level for every 20 anions, and up to as many empty ones that are spread over fewer than ten atoms. The optical permittivity is from r²SCAN in VASP.", "check_against_measurements": {"summary": "This method failed its check, against internal photoemission from one group on 12 channels and photoemission from seven groups on silicon. Between channels, a change in the insulator's conduction edge over the channel's valence edge was 0.68 eV off (root mean square), where 0.5 was allowed and predicting no change gives 0.70. A change of insulator was 0.69 eV off for electrons, against 0.64, and 0.87 for holes, against 0.92. Without silica, both were about twice as far off as predicting no change. Against internal photoemission, the conduction edges of insulators other than silica lay 0.5 eV too low on silicon, on average, and 0.5 eV too high on germanium. Barriers for holes were 0.7 eV too high on average, and Al₂O₃'s and HfO₂'s on silicon 0.9 to 2.3 eV too high. Nine of the alloy channels weren't compared, SiGe among them. The channel's gap, which the barrier for electrons subtracts, is unchecked, as are the density, the permittivity and the bonds.", "properties": {}}, "caveats": ["By our own rule, a cell is partly crystallised if its cations' strongest Bragg peak is over half a perfect crystal's. Glassy ones have 0.15 to 0.4 of it, and some lie between.", "The hybrid's gaps of these glasses can miss those of real films by about 2 eV either way. Silica's is 9.9 eV against a measured 8.9 (Afanas'ev and Stesmans, 2000)."], "quench_ps": 14.7, "partly_crystallised": false, "density_g_cm3": 2.79, "optical_permittivity_zz": 2.316, "gap_ev": {"r2scan": 3.345, "hse06": 4.519, "dielectric_dependent_pbe0": 7.165, "dielectric_dependent_pbe0_with_vibrations": 7.181}, "cations": {"In": {"anions_around": 4.875, "median_bond_angstrom": 2.113}, "Si": {"anions_around": 4.0, "median_bond_angstrom": 1.619}}, "largest_force_left_ev_angstrom": 0.056, "structure_from_learned_potential": {"lattice_angstrom": [[12.119, 0.0, 0.0], [0.0, 12.119, 0.0], [0.0, 0.0, 12.119]], "sites_fractional": [["O", 0.4436, 0.6668, 0.3267], ["O", 0.4732, 0.0917, 0.853], ["O", 0.6847, 0.4797, 0.3756], ["O", 0.3513, 0.0877, 0.5119], ["Si", 0.4436, 0.7636, 0.7427], ["Si", 0.0177, 0.8272, 0.4958], ["In", 0.8149, 0.0158, 0.7683], ["Si", 0.1128, 0.5879, 0.1397], ["O", 0.3123, 0.4045, 0.339], ["O", 0.1196, 0.806, 0.8813], ["O", 0.0653, 0.0393, 0.8997], ["Si", 0.522, 0.9891, 0.7803], ["O", 0.7497, 0.7744, 0.608], ["O", 0.0996, 0.6983, 0.0585], ["In", 0.8277, 0.5012, 0.9325], ["Si", 0.9563, 0.9203, 0.1716], ["In", 0.8409, 0.3738, 0.6971], ["O", 0.0696, 0.4744, 0.075], ["O", 0.9705, 0.809, 0.6225], ["Si", 0.4887, 0.0787, 0.5443], ["O", 0.391, 0.84, 0.4556], ["Si", 0.2017, 0.9754, 0.1312], ["O", 0.4673, 0.8719, 0.819], ["Si", 0.4545, 0.4068, 0.0191], ["O", 0.2373, 0.8739, 0.0524], ["O", 0.352, 0.3034, 0.5436], ["Si", 0.2638, 0.2981, 0.2813], ["O", 0.7906, 0.4303, 0.1906], ["O", 0.5347, 0.199, 0.5727], ["O", 0.8201, 0.6253, 0.2941], ["O", 0.7232, 0.2743, 0.8073], ["O", 0.9479, 0.631, 0.9081], ["O", 0.7349, 0.4901, 0.7905], ["Si", 0.7329, 0.5285, 0.2637], ["O", 0.1748, 0.1974, 0.5924], ["O", 0.0883, 0.9407, 0.1916], ["O", 0.0954, 0.2656, 0.9943], ["O", 0.6511, 0.9889, 0.7798], ["O", 0.1909, 0.0903, 0.0636], ["Si", 0.4815, 0.7798, 0.3809], ["Si", 0.7486, 0.2111, 0.9234], ["Si", 0.8967, 0.0494, 0.4924], ["O", 0.895, 0.0295, 0.2152], ["Si", 0.4045, 0.6209, 0.9376], ["O", 0.0254, 0.6117, 0.2384], ["O", 0.5404, 0.7499, 0.6543], ["O", 0.4737, 0.3575, 0.7147], ["O", 0.6544, 0.5834, 0.5675], ["Si", 0.8265, 0.3099, 0.1464], ["O", 0.9201, 0.9084, 0.0452], ["Si", 0.5009, 0.1582, 0.9652], ["Si", 0.9845, 0.5829, 0.7846], ["Si", 0.1295, 0.0586, 0.7791], ["O", 0.5358, 0.4109, 0.5102], ["O", 0.4404, 0.4268, 0.1452], ["O", 0.343, 0.2261, 0.2008], ["O", 0.7304, 0.6147, 0.0069], ["O", 0.1906, 0.9599, 0.712], ["Si", 0.391, 0.1042, 0.1882], ["In", 0.3733, 0.5362, 0.2589], ["O", 0.9613, 0.9375, 0.4478], ["Si", 0.0745, 0.3421, 0.1041], ["O", 0.9922, 0.1423, 0.4976], ["Si", 0.1923, 0.7672, 0.9887], ["O", 0.8572, 0.8413, 0.7941], ["O", 0.2275, 0.2141, 0.3816], ["O", 0.771, 0.208, 0.2109], ["O", 0.8362, 0.1159, 0.9015], ["Si", 0.858, 0.7632, 0.682], ["O", 0.3027, 0.005, 0.2126], ["O", 0.5981, 0.7571, 0.4489], ["O", 0.503, 0.6475, 0.027], ["Si", 0.0407, 0.1982, 0.6075], ["Si", 0.2734, 0.2049, 0.5051], ["O", 0.6818, 0.0128, 0.2598], ["O", 0.981, 0.7226, 0.4205], ["In", 0.2986, 0.9148, 0.5672], ["O", 0.4448, 0.0931, 0.0659], ["O", 0.9206, 0.808, 0.2345], ["O", 0.2092, 0.1534, 0.8391], ["O", 0.2952, 0.6924, 0.9554], ["Si", 0.6348, 0.7149, 0.5679], ["In", 0.598, 0.401, 0.8078], ["Si", 0.614, 0.5765, 0.0552], ["In", 0.1506, 0.7779, 0.7101], ["Si", 0.9366, 0.6917, 0.2967], ["Si", 0.7904, 0.0882, 0.2711], ["O", 0.4478, 0.6511, 0.8155], ["O", 0.5641, 0.0165, 0.4552], ["O", 0.027, 0.1076, 0.7078], ["O", 0.7439, 0.3838, 0.5638], ["Si", 0.5652, 0.9942, 0.3211], ["O", 0.5849, 0.4533, 0.9894], ["O", 0.3233, 0.7794, 0.6838], ["Si", 0.1374, 0.1441, 0.9553], ["O", 0.2376, 0.5851, 0.1731], ["O", 0.833, 0.0267, 0.6048], ["O", 0.9526, 0.4543, 0.8112], ["O", 0.8863, 0.6353, 0.706], ["O", 0.4857, 0.0916, 0.279], ["In", 0.9515, 0.7957, 0.9362], ["O", 0.9834, 0.311, 0.6372], ["O", 0.9574, 0.3016, 0.1532], ["O", 0.47, 0.001, 0.6529], ["O", 0.1017, 0.6184, 0.7385], ["Si", 0.4761, 0.3209, 0.5874], ["O", 0.4544, 0.286, 0.9608], ["O", 0.5232, 0.8724, 0.2903], ["Si", 0.6588, 0.4644, 0.5056], ["O", 0.148, 0.8296, 0.5296], ["O", 0.6291, 0.5688, 0.1878], ["O", 0.3801, 0.4889, 0.9417], ["O", 0.8119, 0.0975, 0.4012], ["O", 0.6337, 0.171, 0.9801], ["O", 0.796, 0.312, 0.0107], ["O", 0.1598, 0.3249, 0.2022]]}, "structure_after_r2scan": {"lattice_angstrom": [[12.274, 0.158, -0.213], [0.158, 11.821, -0.549], [-0.213, -0.549, 12.474]], "sites_fractional": [["O", 0.4316, 0.6751, 0.3038], ["O", 0.4664, 0.0875, 0.8452], ["O", 0.6797, 0.4856, 0.36], ["O", 0.3451, 0.1074, 0.5098], ["Si", 0.4413, 0.75, 0.7387], ["Si", 0.0185, 0.8206, 0.4971], ["In", 0.7795, 0.0343, 0.7459], ["Si", 0.1053, 0.5751, 0.118], ["O", 0.3119, 0.4215, 0.3332], ["O", 0.1217, 0.8206, 0.8882], ["O", 0.0462, 0.04, 0.878], ["Si", 0.5054, 0.9827, 0.7621], ["O", 0.7378, 0.7701, 0.5936], ["O", 0.0956, 0.6566, 0.0188], ["In", 0.8273, 0.56, 0.9147], ["Si", 0.9631, 0.9197, 0.1923], ["In", 0.8639, 0.4272, 0.6761], ["O", 0.0468, 0.4545, 0.0763], ["O", 0.9576, 0.7982, 0.6061], ["Si", 0.4717, 0.0786, 0.5475], ["O", 0.3795, 0.8565, 0.4372], ["Si", 0.1891, 0.9546, 0.1531], ["O", 0.4607, 0.8704, 0.8095], ["Si", 0.4667, 0.4076, 0.0105], ["O", 0.2156, 0.8361, 0.0849], ["O", 0.3835, 0.3251, 0.5347], ["Si", 0.2586, 0.307, 0.2853], ["O", 0.7726, 0.4194, 0.1779], ["O", 0.5319, 0.1879, 0.6055], ["O", 0.8277, 0.6173, 0.2849], ["O", 0.711, 0.2032, 0.8401], ["O", 0.9275, 0.7028, 0.8882], ["O", 0.7505, 0.4491, 0.7995], ["Si", 0.73, 0.5288, 0.2545], ["O", 0.1991, 0.2585, 0.5954], ["O", 0.0915, 0.9388, 0.2347], ["O", 0.0713, 0.2403, 0.0139], ["O", 0.6286, 0.9777, 0.7334], ["O", 0.15, 0.0508, 0.0746], ["Si", 0.4731, 0.7852, 0.3712], ["Si", 0.737, 0.146, 0.9545], ["Si", 0.9246, 0.0653, 0.5098], ["O", 0.8909, 0.0322, 0.2276], ["Si", 0.4027, 0.6184, 0.9291], ["O", 0.0282, 0.6272, 0.2141], ["O", 0.5363, 0.7372, 0.6544], ["O", 0.5181, 0.3886, 0.7058], ["O", 0.6423, 0.5745, 0.5548], ["Si", 0.818, 0.2899, 0.1649], ["O", 0.9653, 0.8973, 0.0658], ["Si", 0.4945, 0.1398, 0.9666], ["Si", 0.9816, 0.6226, 0.7886], ["Si", 0.1403, 0.0699, 0.7863], ["O", 0.5849, 0.366, 0.5004], ["O", 0.4464, 0.4231, 0.1331], ["O", 0.3361, 0.2248, 0.2081], ["O", 0.7156, 0.6403, 0.0031], ["O", 0.1926, 0.9646, 0.7129], ["Si", 0.3867, 0.1005, 0.1817], ["In", 0.3644, 0.5355, 0.2395], ["O", 0.9722, 0.9408, 0.4614], ["Si", 0.056, 0.3296, 0.1203], ["O", 0.0294, 0.1462, 0.5188], ["Si", 0.1782, 0.75, 0.9838], ["O", 0.8465, 0.8638, 0.7653], ["O", 0.2305, 0.2378, 0.3877], ["O", 0.7684, 0.2138, 0.2515], ["O", 0.8162, 0.0395, 0.915], ["Si", 0.8489, 0.7666, 0.6638], ["O", 0.3025, 0.0027, 0.2063], ["O", 0.5762, 0.7535, 0.4516], ["O", 0.4958, 0.6525, 0.0243], ["Si", 0.073, 0.2343, 0.6167], ["Si", 0.2874, 0.2364, 0.5049], ["O", 0.6905, 0.0152, 0.2963], ["O", 0.9889, 0.7184, 0.4073], ["In", 0.2941, 0.8994, 0.5658], ["O", 0.4179, 0.0951, 0.0546], ["O", 0.9081, 0.8145, 0.2432], ["O", 0.2174, 0.1264, 0.8868], ["O", 0.2898, 0.6883, 0.9394], ["Si", 0.6219, 0.7086, 0.5609], ["In", 0.6209, 0.3521, 0.8256], ["Si", 0.6116, 0.5886, 0.0526], ["In", 0.1613, 0.7865, 0.7217], ["Si", 0.9369, 0.6927, 0.2861], ["Si", 0.7967, 0.0929, 0.3002], ["O", 0.4477, 0.6463, 0.814], ["O", 0.547, 0.0277, 0.4525], ["O", 0.0796, 0.1639, 0.723], ["O", 0.7936, 0.4145, 0.5289], ["Si", 0.5653, 0.9979, 0.3235], ["O", 0.5929, 0.4563, 0.9882], ["O", 0.3236, 0.7651, 0.6751], ["Si", 0.1214, 0.1186, 0.9743], ["O", 0.2299, 0.5656, 0.1491], ["O", 0.8698, 0.0646, 0.6241], ["O", 0.9597, 0.4956, 0.8222], ["O", 0.8776, 0.6363, 0.6956], ["O", 0.4942, 0.0856, 0.2563], ["In", 0.9431, 0.8875, 0.9094], ["O", 0.0023, 0.3461, 0.6362], ["O", 0.9481, 0.2948, 0.1777], ["O", 0.4411, 0.9927, 0.6411], ["O", 0.0945, 0.637, 0.736], ["Si", 0.5056, 0.3231, 0.5882], ["O", 0.4838, 0.2782, 0.9533], ["O", 0.5284, 0.87, 0.2923], ["Si", 0.678, 0.458, 0.4853], ["O", 0.1448, 0.818, 0.542], ["O", 0.6336, 0.5844, 0.1804], ["O", 0.389, 0.4817, 0.9324], ["O", 0.8379, 0.1129, 0.4237], ["O", 0.6205, 0.1102, 0.9991], ["O", 0.7885, 0.239, 0.0425], ["O", 0.1507, 0.3243, 0.2101]]}, "run_times": ["r²SCAN and HSE06 on the channel's crystal in our DFT code (8 atoms): 118 s on 16 vCPUs (AMD EPYC).", "melt, quench and vibrations of the glass with PET-MAD, 6 runs (116 atoms): 4,463 to 4,695 s each on 4 vCPUs (AMD EPYC).", "r²SCAN relaxation of the glass in our DFT code, 6 runs (116 atoms): 132 to 743 s each on 16 vCPUs (AMD EPYC, Intel Xeon).", "levels of the glass in our DFT code, once with HSE06 and twice with dielectric-dependent PBE0, 6 runs (116 atoms): 223 to 407 s each on 16 vCPUs (AMD EPYC).", "melt and quench of the insulator on the channel with PET-MAD, 10 runs (274 atoms): 714 to 2,094 s each on 16 vCPUs (AMD EPYC, Intel Xeon).", "r²SCAN relaxation of the stack in our DFT code, 10 runs (274 atoms): 287 to 1,217 s each on 16 vCPUs (AMD EPYC, Intel Xeon)."]}